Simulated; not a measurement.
{"formula": "Sc4GaGeC2", "space_group": "P-6m2", "property": "optical response and colour of a metal", "method": {"name": "r²SCAN", "program": "dft", "known_error": "In our tests on 21 metals, its reflectance near 633 nm missed the measured one by 4 percentage points in the median, but by 19 to 28 in copper, TiN and AuAl₂, and in an earlier test by 38 in VN."}, "notes": ["The spectrum is that of independent particles, without local fields or spin–orbit coupling. The free electrons' damping isn't calculated, but taken as 0.1 eV. The transitions between bands are smeared by 0.1 eV, and their lifetimes, which would smooth peaks and dips, are left out.", "A reflectance is a flat surface's at normal incidence, and the colour is that of its mirror reflection in daylight. They and ε are means over polarisations. The film is free-standing and has that mean ε, and the sunlight is AM1.5G. The sphere is far smaller than the wavelength, and a value for a range is a mean over photon energy.", "The lowest plasmon is taken as the first energy at which ε₁ rises through zero with an ε₂ under 2, or under 5 if that zero is sharp. The strongest peak of energy loss can lie far higher. Over 8 eV ε₁ often grazes zero, so the plasmon can be many eV wide, and another zero could have counted. Its energy hasn't been tested against measurement."], "values": {"unscreened_plasma_energy_of_free_electrons_eV": 4.37, "least_unscreened_plasma_energy_over_polarisations_eV": 0.32, "polarisation_of_plasmon_and_onset": "across c", "lowest_plasmon_eV": 13.14, "interband_onset_eV": null, "reflectance_percent": {"450 nm": 41, "550 nm": 51, "633 nm": 57, "650 nm": 57}, "permittivity_at_633_nm": {"ε1": -2.4, "ε2": 15}, "interband_ε2": {"0.5 eV": 8.2, "0.75 eV": 10, "1 eV": 14, "1.25 eV": 16, "1.5 eV": 20, "2 eV": 14, "3 eV": 7.6, "5 eV": 8.4}, "plasmonic_quality_−ε1/ε2_at_633_nm": 0.16, "colour_CIELAB": {"L*": 77, "a*": 0, "b*": 10, "C*": 10}, "sunlight_absorbed_by_an_opaque_piece_percent": 47, "daylight_through_a_10_nm_film_percent": 35, "width_of_hyperbolic_range_eV": 0.56, "absorption_of_a_small_sphere_in_water_um2_per_um3": {"400 to 700 nm": 21, "700 to 1350 nm": 5.5}, "mean_interband_ε2_from_800_to_2500_nm": 14}, "structure": {"cell": {"a": 3.307, "c": 14.321}, "sites": [["Sc", "2g", 0, 0, 0.3405], ["Sc", "2h", "1/3", "2/3", 0.168], ["Ga", "1a", 0, 0, 0], ["Ge", "1d", "1/3", "2/3", 0.5], ["C", "2i", "2/3", "1/3", 0.255]], "relaxed_in": "r²SCAN", "starting_structure": "a calculated one from the Open Quantum Materials Database"}, "ground_state": {"method": "r²SCAN", "program": "dft", "energy_above_hull_meV_per_atom": 53, "magnetic_order": "none"}, "notes_on_the_results": {"notes": ["The free electrons' plasma energy is 4.37 eV (5.3 across c and 0.3 along c). The plasmon is given for light polarised across c, where the crystal conducts best. That polarisation's ε₁ first rises through zero at 1.31 eV, but with an ε₂ of 17 that is too damped to count as a plasmon. The lowest zero that is sharp, or has little loss, is the plasmon at 13.14 eV.", "Up to 8 eV, the mean ε₂ of the transitions between bands has local peaks of 24 at 1.6 eV and 10 at 4.3 eV. For light polarised across c, the ε₂ of the transitions between bands is already over 1 at 0.3 eV, the lowest energy that is looked at, so no onset is given. A clear window, in which it stays under 1 just above the plasmon, is looked for only where the plasmon lies under 5 eV.", "At 633 nm, by axis, ε is −10 + 16i across c and 13 + 12i along c. Depending on the polarisation, it reflects 65% across c and 41% along c, a contrast of 24 points.", "The absorption of a small sphere of it in water has no strong, clear peak between 0.5 and 5 eV, but rises to 59 μm² per μm³ by 5 eV. The sphere's plasmon needs ε₁ near −3.5 and a small ε₂.", "From 0.3 eV, the lowest energy that is looked at, to 0.86 eV the crystal is hyperbolic: ε₁ is negative for one polarisation and positive for another, and in both larger in size than ε₂. The loss matters least at 0.48 eV, where ε is −106 + 33i across c and 25 + 7.7i along c. Its upper end is set by the negative ε₁, and just beyond it ε is −16 + 16i across c."]}, "run_times": {"this_property": ["r²SCAN single point with independent-particle optics (8 atoms, 507 k-points, 103 bands, k·p interpolation between the k-points): 78 s on 4 vCPUs (AMD EPYC)."]}}